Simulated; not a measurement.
{"formula": "Y4Co4Ga", "space_group": "C2/m", "property": "surface energy and work function", "of": {"face": "(1 0 0)", "termination": "Y, with Y at 1.16 Å and Co at 1.48 Å beneath it as cut"}, "method": {"name": "r²SCAN on a slab", "program": "dft", "known_error": "In our r²SCAN tests on four faces of Fe and Ni, work functions were 0.25 to 1.0 eV too low, and Fe's mean surface energy matched measurement; other magnets' are untested."}, "notes": ["The slab was started in the crystal's magnetic order, and no other was tried at the face.", "The surface stress is rough: in our test on one face of a metal, it went from 0.8 to 1.9 N/m with the mesh and the thickness.", "The moments are sizes, for each element's outermost atoms, however deep those lie. Each is within a sphere whose radius is about 0.4 of its atom's shortest bond, so a change in that bond at the face changes the value by that alone.", "The cut breaks 22.0 Y–Y (3.44 to 3.61 Å), 16.5 Y–Co (2.90 to 3.18 Å) and 11.0 Y–Ga (3.40 Å) bonds per nm², for the two new faces together.", "The slab is bare and stoichiometric. A learned potential (PET-OMat) chose its cut and starting positions, from which r²SCAN relaxed it. A reconstruction may have been missed, and no other thickness was tried.", "The remaining notes are on the crystal's structure and ground state.", "r²SCAN puts the magnetic metals Cr, Fe and Co too low in energy beside many of their compounds, so one that has been made can seem unstable, most of all where that element is among its competing phases.", "r²SCAN can give a metal moments that are too large, or that the real one lacks, and can choose the wrong order."], "caution": "The crystal's structure or ground state is in some doubt; see the notes after the results.", "values": {"surface_energy_J_per_m2": 1.0, "work_function_eV": 2.58, "tensile_surface_stress_averaged_over_directions_N_per_m": 1.7, "outer_atoms_move_out_from_slab_middle_A": {"Y": -0.18}, "moment_within_spheres_of_topmost_atoms_μB": {"Co": 1.48}, "their_moment_within_spheres_in_the_crystal_μB": {"Co": 1.33}}, "structure": {"cell": {"a": 10.228, "b": 4.234, "c": 8.598, "beta": 108.3}, "sites": [["Y", "4i", 0.112, 0, 0.3807], ["Y", "4i", 0.2319, 0, 0.8366], ["Co", "4i", 0.4211, 0, 0.3746], ["Co", "4i", 0.4689, 0, 0.131], ["Ga", "2a", 0, 0, 0]], "relaxed_in": "r²SCAN", "starting_structure": "a calculated one from the Materials Project", "slab": {"atoms": 27, "thickness_A": 14.6, "surface_cell": {"a": 4.23, "b": 8.6, "gamma": 90.0}}}, "ground_state": {"method": "r²SCAN", "program": "dft", "energy_above_hull_meV_per_atom": 56, "magnetic_order": "ferromagnetic", "kind_of_order_is_decided_in_this_method": false}, "notes_on_the_results": {"notes": ["The remaining notes are on the crystal's structure and ground state.", "The magnetic order is undecided, since the lowest states are too close to rank with confidence."]}, "run_times": {"this_property": ["The learned potential PET-OMat, first guess at the structure, which DFT may not use (9 atoms): 8 s on 4 vCPUs (AMD EPYC).", "The learned potential PET-OMat, screening and relaxations of candidate slabs, 3 runs (at most 96 atoms): from 30 s (1 face) to 4.0 min (15 faces) on 16 vCPUs, summing to 5.2 min.", "r²SCAN relaxation in a fixed cell, 4 runs (spin-polarised, cell with vacuum): from 68 s (18 atoms, 81 k-points, 5 steps) to 4.8 min (54 atoms, 20 k-points, 6 steps) on 16 vCPUs (AMD EPYC), summing to 11 min.", "r²SCAN single point, 8 runs (spin-polarised): from 79 s (18 atoms, 169 k-points, cell with vacuum) to 5.5 min (54 atoms, 42 k-points, cell with vacuum) on 16 vCPUs (AMD EPYC), summing to 24 min.", "Together these used 11 vCPU-hours.", "These runs were for 4 cuts of its faces together."]}}